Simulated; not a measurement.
{"film": "amorphous In–Ga–Zn oxide (In:Ga:Zn = 3:2:1)", "defect": "one added O", "method": "Plane-wave PAW DFT in our DFT code, at the one k-point (¼, ¼, ¼) and at the film's own fixed lattice. r²SCAN found the structures, with the middle of a smooth cutoff at 330 eV in the searches and then at 540 eV. HSE06, DD-PBE0 and HISS are single points at those structures, at 510 eV. DD-PBE0 has 1/ε∞ = 0.267 of exact exchange, by the film's calculated ε∞, and HISS is a double range-separated hybrid. An even number of electrons was relaxed without spin, and then tested for a lower magnetic state in r²SCAN, but in the hybrids only at a peroxide's saddles with a narrow gap. \"HSE06, relaxed\" is no single point, but has each structure converged again in HSE06. At each charge DFT relaxed starting structures about the site. Where a first round of those gave a form of the wanted sort, with an even number of electrons, a learned potential proposed more. The lowest form of that sort was taken, which needn't be the lowest in the cell. Where hops were searched, it then settled, step by step, into any lower minimum that it reaches with its charge kept, either over less than 0.2 eV or, if that minimum is no hop away, by a way no higher than its lowest hop. The film wasn't annealed about it. At −2 the added O is an oxide ion like the rest, and is taken to be the one that is left over when all O are matched to the perfect film's sites by the least movement. At 0 two O are bonded, as a peroxide. The first starts lay within about 3.5 Å of the chosen O, and were followed wherever they relaxed to. The charge −1, which has one hole within 4.2 Å of the added O, was searched from their forms. A single hole counts as trapped if two atoms have at least 0.45 of its spin in r²SCAN, by Hirshfeld's moments. r²SCAN tends to spread a hole, and to distort the film too little about it. It may find none where a hybrid would, and the hybrids' single points may bind one too weakly. That, or a missed form, would make the correlation energy U too low. So a hole was also relaxed in HSE06 directly, with the metals pushed back from one O near the defect, and the spin set there. It began from r²SCAN's lowest minimum, or from the form with no hole, and r²SCAN's starts may include its result. In \"HSE06, relaxed\", levels and comparisons between sites take the lower of the two forms, unless that hole went over 4.2 Å away. Where it's over 0.1 eV the lower, those comparisons leave out the other methods' values that involve this charge, as a film's means always do. They leave out those values in every method where HSE06's hole didn't stay at the defect, and r²SCAN's lies over 0.2 eV above one that spread or went elsewhere. A formation energy has the Fermi level at the same method's conduction edge, counts O from ½O₂ at rest, and has Kumagai and Oba's correction for a charge's images. A level (q/q′) is the Fermi level at which those charges' lowest forms tie. Unless they say otherwise, levels are counted from the same method's conduction edge in the perfect cell, with its atoms at rest, so a positive one is in the band. The valence edge is that cell's highest filled level, and a level under it means that the holes would rather be in the band. Two charges' forms may lie at different places, and what is calculated from both then includes the energy of that move. A site that has no such form, as one that traps nothing, has no value. Two sites that lead to one form count once. Each quantity is over the sites that have it in all the methods shown, if there are at least four, and a method that lacks over a fifth of its sites isn't shown. Any groups are by the metals about the defect's anion, or for a level or a filling about the O that was taken out.", "film's_making": "The film is modelled by 8 cubic, periodic and stoichiometric cells of 174 atoms, with no surface and no hydrogen of their own. A learned potential cooled each from a melt, at 10 K/ps from 1,900 to 700 K, at no pressure. r²SCAN relaxed the cells to zero pressure, though a cube keeps a shear stress of about 1 GPa, and aged them: it put a vacancy (neutral, and +2) or a proton at each O, or a hydride beside each metal atom, relaxed, undid that and relaxed again, and kept any form that was over 0.04 eV lower with no O–O or metal–metal bond. A wider search can still find lower ones. A sputtered or ALD film isn't made so, and its structure may differ.", "known_errors": {"levels": "At 30 sites of ten such defects in three compositions, r²SCAN's search was repeated with up to twice the starts and other random shakes. Of their 55 forms, 51 kept their energy within 0.05 eV. The other four differed by 0.3 to 0.5 eV (20 to 35% of r²SCAN's mean gap), two each way, so a search can miss a lower form. In cells four times as large, relaxed again in r²SCAN at the lower cutoff and with no new search, 55 formation energies moved by 0.13 eV, and 39 levels by 0.12 (root mean squares; both about 9% of that gap). Those of charged added O, of two holes and of two trapped electrons moved by up to 0.5. At the same structures, 16 r²SCAN levels differed in VASP by 0.04 eV, and 47 formation energies by 0.08 (root mean squares; 3 and 6% of that gap). From each method's conduction edge, 27 two-electron levels of added O, and of N, F or Cl in an O's place, lay on average 0.60 eV higher in r²SCAN than in the RPA with G₀W₀'s edge, and 0.42 higher in HSE06 (20 and 14% of G₀W₀'s gap). DD-PBE0's and HISS's differed from the RPA's by 2 and 4% of it (root mean squares)."}, "lab_check": {"levels": "No energy or level of this defect in an amorphous film was compared with a measurement, so those and their trends with composition are unchecked. We found no sound measured energy of a peroxide of In, Ga or Zn. In crystals, the enthalpies of making Li₂O₂, SrO₂ and BaO₂ from their metals' oxides and O₂ were compared with measured ones, at 298 K and with r²SCAN's harmonic modes. HSE06's were too high by 0.29 eV for each added O (a root mean square; 49% of their size), which misses our bar of 0.2 eV, DD-PBE0's by 49%, HISS's by 41% and r²SCAN's by 27%. HSE06's changes between metals were off by 17% of the measured changes, within our bar of 50%. HSE06's gap of amorphous InGaZnO₄ is 21% under measured ones, and DD-PBE0's and HISS's are 8 to 9% over."}, "density_g/cm³": 6.15, "sites": "16 in 8 cells, each an O that was chosen at random, apart from its cell's others", "of_which_are_in_a_lower_form_of_their_cell,_to_which_the_defect_led,_and_needn't_be_typical": 1, "of_which_had_their_hops_searched,_and_so_could_settle_lower": 16, "mean_gap_eV": {"r²SCAN": 1.33, "HSE06": 2.41, "DD-PBE0": 3.27, "HISS": 3.34, "HSE06, relaxed": 2.49}, "sites_with_a_form_from_r²SCAN's_search,_by_charge": {"0": 16, "−1": 16, "−2": 16}, "sites_with_both_even_charges,_by_the_stablest_at_the_conduction_edge": {"r²SCAN": {"−2": 16}, "HSE06": {"−2": 16}, "DD-PBE0": {"−2": 16}, "HISS": {"−2": 16}, "HSE06, relaxed": {"−2": 16}}, "the level (0/−2) from the conduction edge, in eV": {"sites": 16, "mean": {"r²SCAN": -0.71, "HSE06": -0.85, "DD-PBE0": -1.23, "HISS": -1.29, "HSE06, relaxed": -0.89}, "standard_deviation": {"r²SCAN": 0.2, "HSE06": 0.2, "DD-PBE0": 0.2, "HISS": 0.22, "HSE06, relaxed": 0.21}, "least": {"r²SCAN": -1.05, "HSE06": -1.34, "DD-PBE0": -1.72, "HISS": -1.89, "HSE06, relaxed": -1.4}, "most": {"r²SCAN": -0.44, "HSE06": -0.57, "DD-PBE0": -0.94, "HISS": -1.02, "HSE06, relaxed": -0.6}}, "the level (0/−1) from the conduction edge, in eV": {"sites": 16, "mean": {"HSE06, relaxed": -0.48}, "standard_deviation": {"HSE06, relaxed": 0.31}, "least": {"HSE06, relaxed": -1.07}, "most": {"HSE06, relaxed": 0.09}}, "the level (−1/−2) from the conduction edge, in eV": {"sites": 14, "mean": {"HSE06, relaxed": -1.31}, "standard_deviation": {"HSE06, relaxed": 0.23}, "least": {"HSE06, relaxed": -1.73}, "most": {"HSE06, relaxed": -0.92}}, "the level (0/−2) over the valence edge, in eV": {"sites": 16, "mean": {"r²SCAN": 0.62, "HSE06": 1.56, "DD-PBE0": 2.04, "HISS": 2.05, "HSE06, relaxed": 1.6}, "standard_deviation": {"r²SCAN": 0.19, "HSE06": 0.21, "DD-PBE0": 0.2, "HISS": 0.21, "HSE06, relaxed": 0.2}, "least": {"r²SCAN": 0.28, "HSE06": 1.04, "DD-PBE0": 1.52, "HISS": 1.46, "HSE06, relaxed": 1.09}, "most": {"r²SCAN": 0.89, "HSE06": 1.82, "DD-PBE0": 2.3, "HISS": 2.3, "HSE06, relaxed": 1.85}}, "the level (0/−1) over the valence edge, in eV": {"sites": 16, "mean": {"HSE06, relaxed": 2.01}, "standard_deviation": {"HSE06, relaxed": 0.3}, "least": {"HSE06, relaxed": 1.42}, "most": {"HSE06, relaxed": 2.59}}, "the level (−1/−2) over the valence edge, in eV": {"sites": 14, "mean": {"HSE06, relaxed": 1.18}, "standard_deviation": {"HSE06, relaxed": 0.23}, "least": {"HSE06, relaxed": 0.76}, "most": {"HSE06, relaxed": 1.57}}, "the correlation energy U, which is the second electron's level less the first's, in eV": {"sites": 16, "mean": {"HSE06, relaxed": -0.82}, "standard_deviation": {"HSE06, relaxed": 0.36}, "least": {"HSE06, relaxed": -1.47}, "most": {"HSE06, relaxed": -0.14}}, "the formation energy at charge 0, in eV": {"sites": 16, "mean": {"r²SCAN": 0.74, "HSE06": 0.9, "DD-PBE0": 0.89, "HISS": 0.8, "HSE06, relaxed": 0.9}, "standard_deviation": {"r²SCAN": 0.2, "HSE06": 0.23, "DD-PBE0": 0.24, "HISS": 0.28, "HSE06, relaxed": 0.23}, "least": {"r²SCAN": 0.42, "HSE06": 0.55, "DD-PBE0": 0.54, "HISS": 0.46, "HSE06, relaxed": 0.56}, "most": {"r²SCAN": 1.04, "HSE06": 1.22, "DD-PBE0": 1.23, "HISS": 1.28, "HSE06, relaxed": 1.23}}, "the formation energy at charge −1, in eV": {"sites": 14, "mean": {"HSE06, relaxed": 0.42}, "standard_deviation": {"HSE06, relaxed": 0.16}, "least": {"HSE06, relaxed": 0.15}, "most": {"HSE06, relaxed": 0.8}}, "the formation energy at charge −2, in eV": {"sites": 15, "mean": {"r²SCAN": -0.7, "HSE06": -0.82, "DD-PBE0": -1.58, "HISS": -1.79, "HSE06, relaxed": -0.9}, "standard_deviation": {"r²SCAN": 0.29, "HSE06": 0.28, "DD-PBE0": 0.27, "HISS": 0.28, "HSE06, relaxed": 0.29}, "least": {"r²SCAN": -1.24, "HSE06": -1.45, "DD-PBE0": -2.21, "HISS": -2.51, "HSE06, relaxed": -1.58}, "most": {"r²SCAN": -0.11, "HSE06": -0.4, "DD-PBE0": -1.18, "HISS": -1.4, "HSE06, relaxed": -0.48}, "HSE06's_mean_by_the_metals": {"In2Ga": "-0.74 at 4 sites", "InGa2": "-1.04 at 4 sites", "InGaZn": "-0.74 at 3 sites"}}}